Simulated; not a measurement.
{"formula": "UPtSn", "space_group": "P-62m", "property": "altermagnetism and spin splitting", "method": {"name": "r²SCAN", "program": "dft", "known_error": "Its classing of a given order agreed with a second analysis for all 137 antiferromagnets in our tests, so it is as sure as the calculated order and structure."}, "notes": ["The values leave out spin–orbit coupling.", "The remaining notes are on the crystal's structure and ground state.", "A partly filled 5f shell has several states in r²SCAN, and a calculation can end in one that is up to 0.1 eV per atom above the lowest, with another gap and another ranking of the magnetic orders. In our tests, r²SCAN's volumes for metals with moments on uranium ran from 4% too small to 7% too large.", "The moments on uranium are the spins alone, without the orbital moment, which opposes the spin and is usually as large or larger. The real moments on uranium, and their order, may be quite different, and in many such metals they vanish.", "DFT can miss strong correlation in the 5f bands of uranium, so the real states at the Fermi level may be quite different.", "r²SCAN can give a metal moments that are too large, or that the real one lacks, and can choose the wrong order."], "caution": "The crystal's structure or ground state is in some doubt; see the notes after the results.", "values": {"is_altermagnet": false, "largest_spin_moment_within_a_sphere_μB": 2.52}, "structure": {"cell": {"a": 7.549, "c": 4.129}, "sites": [["U", "3f", 0.4081, 0, 0], ["Pt", "1a", 0, 0, 0], ["Pt", "2d", "1/3", "2/3", 0.5], ["Sn", "3g", 0.7468, 0, 0.5]], "relaxed_in": "r²SCAN", "starting_structure": "a calculated one from the Materials Project"}, "ground_state": {"method": "r²SCAN", "program": "dft", "energy_above_hull_meV_per_atom": 16, "magnetic_order": "antiferromagnetic"}, "notes_on_the_results": {"notes": ["In the calculated order, spins are opposed in 2/3 of the U–U pairs at 3.96 Å and in all at 4.13 Å. The real crystal's pattern can be another.", "It isn't an altermagnet, since a translation takes one spin's atoms to the other's, which makes the two spins' bands the same at every k-point. None of the orders that were searched is one.", "The remaining notes are on the crystal's structure and ground state.", "The crystal lies 16 meV per atom above another structure of this formula, a measured one (COD 1522661) in space group F-43m.", "In its magnetic order, a distortion shifts atoms by up to 0.04 Å, which is averaged out in the structure that is given.", "Spin–orbit coupling takes the ground state's density of states at the Fermi level from 0.52 to 0.70 per eV per atom. So large a change may come from a sharp peak, and is then unreliable."]}}